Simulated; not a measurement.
{"formula": "Mg2Pd3Ag3", "space_group": "Pmmm", "property": "relaxed structure and formation energy", "method": {"name": "r²SCAN", "program": "dft", "known_error": "On alloys and other crystals with few anions or none in our tests, it missed measured formation enthalpies by 0.05 eV per atom and volumes by 1.5% on average. Its competing phases and elements may have used any of our builds. Put on one zero, their energies agreed within 0.13 meV per atom in nine of ten, but about one magnetic run in fifty ended in another state."}, "notes": ["A learned potential took the relaxation's first steps, and DFT finished it. No distortion of lower symmetry was looked for, except any that an order of spins or orbitals brings, so the crystal may be unstable against one.", "The hull is built from a list of measured and predicted phases of these elements, in the same method. Most of those were relaxed by a learned potential and then loosely by DFT, which in a few left the potential's cell as it was.", "In our tests the cohesive energies of 22 transition metals missed by 0.4 eV per atom on average, and a compound carries its elements' errors in proportion.", "The states at the Fermi level are averaged over about 0.1 eV.", "A label such as Pd1 counts that element's sites, in the structure's order.", "The formation energy is relative to hcp Mg, fcc Pd (ferromagnetic in r²SCAN, unlike the real metal; the moments lower that metal by about 10 meV per Pd atom) and fcc Ag.", "Our list of phases has no other structure of this formula, so none was compared."], "values": {"formation_energy_eV_per_atom": -0.394, "energy_above_hull_meV_per_atom": 13, "cohesive_energy_eV_per_atom": 3.44, "band_gap_eV": 0.0, "states_at_fermi_level_per_eV_per_atom": 0.19, "unenhanced_sommerfeld_coefficient_mJ_per_K2_per_mol_of_atoms": 0.44, "density_g_per_cm3": 8.91, "volume_Å3_per_atom": 16.1, "magnetic_order": "none", "dimensions_of_bonding": 3, "is_polar": false, "nearest_neighbours_Å": {"Mg–Pd": 2.72, "Pd–Ag": 2.77, "Ag–Ag": 2.8}, "neighbours": {"Mg": "6 Pd (2 at 2.72, 2 at 2.76 and 2 at 2.86 Å) and 6 Ag (2 at 2.89 and 4 at 2.90 Å) [cuboctahedron]", "Pd1": "4 Mg at 2.72 Å, 4 Ag at 2.81 Å and 4 Pd at 2.90 Å [cuboctahedron]", "Pd2": "8 Ag (4 at 2.84 and 4 at 2.90 Å) and 4 Mg at 2.86 Å [cuboctahedron]", "Pd3": "4 Mg at 2.76 Å, 4 Ag at 2.77 Å and 4 Pd at 2.90 Å [cuboctahedron]", "Ag1": "4 Ag at 2.80 Å, 4 Mg at 2.89 Å and 4 Pd at 2.90 Å [cuboctahedron]", "Ag2": "6 Pd (2 at 2.77, 2 at 2.81 and 2 at 2.84 Å), 2 Ag at 2.80 Å and 4 Mg at 2.90 Å [cuboctahedron]"}, "shortest_distances_of_other_pairs_Å": {"Mg–Mg": 3.63}, "lowest_mixture_of_other_formulas": [{"formula": "Mg2Pd3", "space_group": "C2/m", "share_of_atoms": 0.625, "formation_energy_eV_per_atom": -0.652, "structure_is_by_analogy": true}, {"formula": "Ag", "share_of_atoms": 0.375}], "energy_above_that_mixture_meV_per_atom": 13}, "structure": {"cell": {"a": 4.046, "b": 4.154, "c": 7.664}, "sites": [["Mg", "2q", 0, 0, 0.2371], ["Pd", "1b", 0.5, 0, 0], ["Pd", "1d", 0.5, 0, 0.5], ["Pd", "1e", 0, 0.5, 0], ["Ag", "1g", 0, 0.5, 0.5], ["Ag", "2t", 0.5, 0.5, 0.2472]], "relaxed_in": "r²SCAN", "before_relaxation": {"source": "a calculated one from the Alexandria database", "space_group": "Pmmm", "cell": {"a": 4.07, "b": 4.166, "c": 7.817}, "sites": [["Mg", "2q", 0, 0, 0.2381], ["Pd", "1b", 0.5, 0, 0], ["Pd", "1d", 0.5, 0, 0.5], ["Pd", "1e", 0, 0.5, 0], ["Ag", "1g", 0, 0.5, 0.5], ["Ag", "2t", 0.5, 0.5, 0.2473]]}}, "notes_on_the_results": {"notes": ["The relaxed crystal is itself among the listed phases, one from Alexandria.", "No lower state came from starting with parallel spins."]}, "run_times": {"relaxation_and_ground_state": ["The learned potential PET-MAD, first guess at the structure, which DFT may not use (8 atoms): 10 s on 4 vCPUs (Intel Xeon).", "r²SCAN single point, 5 runs (8 atoms): from 10 s (280 k-points, light settings) to 21 s (700 k-points) on 4 vCPUs (AMD EPYC), summing to 68 s.", "r²SCAN relaxation, 2 runs (8 atoms): 10 s (700 k-points, 4 steps) and 11 s (294 k-points, 5 steps) on 16 vCPUs (AMD EPYC).", "r²SCAN single point with band energies (8 atoms, 392 k-points, bands at 296 k-points): 8 s on 16 vCPUs (AMD EPYC).", "Together these used 13 vCPU-minutes."]}}